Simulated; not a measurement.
{"series": "Knocking atoms off Si₀.₅Ge₀.₅(100)-(2×1), with one H on each dimer atom, then modified (added HCl: 2 in the cell, or 1.6 per nm²), along the normal", "what_changes": "the kicked atoms", "about": "These values are gathered from the members' own records, and the series may have further members that aren't given here. A pair of members is compared in the methods that have both. The methods disagree on it if two put it in opposite orders, each by more than any stated margin, and it's otherwise too close to tell if one is within that margin. Signs are counted likewise. A percentage is null where the mean size is within the margin. Agreement between methods doesn't show that they're right.", "quantities": [{"quantity": "the least kick that takes it off, in eV", "methods_and_checks": ["Molecular dynamics in r²SCAN in VASP, on few k-points, with each threshold found to within 3%. Where surfaces are compared, each has one site, chosen for its few bonds to the host, and beside a foreign atom if any is. It needn't be the easiest site. A group's atoms all get the same velocity, and the threshold for a recoil of just one of them could be quite different. A sample was searched again in other functionals. Three thresholds in r²SCAN were checked against electron-beam damage. A threshold's largest part is the energy to free an atom, which was checked by 24 elements' cohesive energies, without zero-point or spin–orbit terms. In r²SCAN those are a mean of 0.36 eV (6%) off, and the differences between elements 0.51 eV (25%), of which 94% have the right sign. The three thresholds meet the marks that were set beforehand, and those differences miss theirs, of 20%. Neither check has a surface of this sort, so it's unchecked."], "members": [{"member": "Cl from atom 83, with 1 bond to Si", "r²SCAN": 4.83}, {"member": "GeH₂ from atom 71, with 2 bonds to Ge and Si", "r²SCAN": 5.63}, {"member": "H from atom 72, with 1 bond to Ge", "r²SCAN": 3.23}, {"member": "SiH₂ from atom 66, with 2 bonds to Ge and Si", "r²SCAN": 5.53}]}, {"quantity": "the frozen removal energy, in eV", "methods_and_checks": ["In VASP, on few k-points. The energy to take the kicked atoms far away with every atom frozen, theirs and the slab's, as single points on the r²SCAN structure. The slab and the free atoms are each neutral, and each the lowest that a few starting spins led to. The other methods start from r²SCAN's electronic states, and only rVV10 has long-range dispersion. Nothing relaxes, so it's more than a desorption energy. It can't be measured."], "members": [{"member": "Cl from atom 83, with 1 bond to Si", "r²SCAN": 4.13, "r²SCAN+rVV10": 4.23, "PBEsol": 4.41, "RPBE": 3.87, "HSE06": 4.14}, {"member": "GeH₂ from atom 71, with 2 bonds to Ge and Si", "r²SCAN": 4.37, "r²SCAN+rVV10": 4.58, "PBEsol": 4.39, "RPBE": 3.52, "HSE06": 4.35}, {"member": "H from atom 72, with 1 bond to Ge", "r²SCAN": 3.17, "r²SCAN+rVV10": 3.19, "PBEsol": 3.16, "RPBE": 2.95, "HSE06": 3.15}, {"member": "SiH₂ from atom 66, with 2 bonds to Ge and Si", "r²SCAN": 4.91, "r²SCAN+rVV10": 5.11, "PBEsol": 4.87, "RPBE": 4.13, "HSE06": 4.88}], "agreement": {"margin": 0.1, "all methods": {"on_each_member's_sign": {"agree": 4, "disagree": 0}, "on_each_pair's_order": {"agree": 5, "disagree": 1}}, "r²SCAN+rVV10 against r²SCAN": {"on_each_member's_sign": {"agree": 4, "disagree": 0}, "on_each_pair's_order": {"agree": 6, "disagree": 0}, "mean_difference": 0.133, "mean_absolute_difference_as_percent_of_the_mean_size": 3.2, "mean_absolute_difference_in_changes_between_members_as_percent_of_their_mean_size": 12.3}, "PBEsol against r²SCAN": {"on_each_member's_sign": {"agree": 4, "disagree": 0}, "on_each_pair's_order": {"agree": 5, "disagree": 0, "too_close_to_tell": 1}, "mean_difference": 0.0625, "mean_absolute_difference_as_percent_of_the_mean_size": 2.1, "mean_absolute_difference_in_changes_between_members_as_percent_of_their_mean_size": 18.1}, "RPBE against r²SCAN": {"on_each_member's_sign": {"agree": 4, "disagree": 0}, "on_each_pair's_order": {"agree": 5, "disagree": 1}, "mean_difference": -0.527, "mean_absolute_difference_as_percent_of_the_mean_size": 12.7, "mean_absolute_difference_in_changes_between_members_as_percent_of_their_mean_size": 44.1}, "HSE06 against r²SCAN": {"on_each_member's_sign": {"agree": 4, "disagree": 0}, "on_each_pair's_order": {"agree": 6, "disagree": 0}, "mean_difference": -0.015, "mean_absolute_difference_as_percent_of_the_mean_size": 0.5, "mean_absolute_difference_in_changes_between_members_as_percent_of_their_mean_size": 2.2}}}]}